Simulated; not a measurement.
{"formula": "Re2Al", "space_group": "I4/mmm", "property": "relaxed structure and ground state", "method": {"name": "vdW-DF2", "program": "VASP 6.6.1", "in_general": "The crystal is relaxed with density functional theory in VASP, a plane-wave PAW code, using vdW-DF2, a nonlocal van der Waals functional, with spin. DFT starts from a learned potential's guess (PET-MAD or PET-OMat) where that lies near the starting structure, and from the starting structure too where the guess goes far. A few collinear magnetic orders are tried wherever a moment survives, and the relaxation keeps the starting symmetry unless such an order lowers it. All this is at 0 K, for perfectly ordered crystals, without zero-point energy, spin–orbit coupling or a Hubbard U. VASP gives the energies, forces and stresses, and our own optimiser moves the atoms and the cell, with the stress corrected for the finite cutoff."}, "structure": {"cell": {"a": 3.055, "c": 9.812}, "sites": [["Re", "4e", 0, 0, 0.332], ["Al", "2a", 0, 0, 0]], "relaxed_in": "vdW-DF2", "starting_structure": "a calculated one from the Materials Project", "before_relaxation": {"space_group": "I4/mmm", "cell": {"a": 2.994, "c": 9.54}, "sites": [["Re", "4e", 0, 0, 0.331], ["Al", "2a", 0, 0, 0]]}}, "values": {"volume_Å3_per_atom": 15.26, "density_g_per_cm3": 14.49, "formation_energy_eV_per_atom": -0.249, "band_gap_eV": 0.0, "magnetic_order": "none"}, "notes_on_the_results": {"notes": ["Relaxed Re₂Al: space group I4/mmm, 3 atoms in the primitive cell, 15.26 Å³ per atom, 14.49 g/cm³", "Neighbours: Re has 9 Re (4 at 2.69, 4 at 3.05 and 1 at 3.30 Å) and 4 Al at 2.72 Å [1 more Al at 3.26 Å]. Al has 8 Re at 2.72 Å and 4 Al at 3.05 Å.", "Formation energy: −0.249 eV per atom, from hcp Re (space group P6_3/mmc) and fcc Al (space group Fm-3m).", "Magnetism: no moments. No lower state came from starting with parallel spins.", "Band gap (vdW-DF2): none, so it is a metal. The density of states at the Fermi level, averaged over about 0.1 eV, is 0.52 per eV per atom."]}, "run_times": {"this_calculation": ["VASP, vdW-DF2 single point, 3 runs (3 atoms, light settings): from 10 s (512 k-points) to 29 s (512 k-points, spin-polarised) on 16 vCPUs, summing to 65 s.", "The learned potential PET-OMat, finite-difference Hessian to precondition DFT's relaxation, 2 runs (3 atoms): 7 s each on 4 vCPUs (Intel Xeon).", "VASP, vdW-DF2 relaxation, 2 runs (3 atoms): 55 s (400 k-points, 3 steps) and 2.3 min (2,352 k-points, 4 steps) on 16 vCPUs (AMD EPYC).", "VASP, vdW-DF2 single point with band energies (3 atoms, 972 k-points, bands at 210 k-points): 95 s on 16 vCPUs (AMD EPYC).", "Together these used 95 vCPU-minutes."]}}